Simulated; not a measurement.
{"formula": "Cu2NiGeS4", "space_group": "C2", "property": "band gap and magnetic moments under pressure", "method": {"name": "r²SCAN, from cells of slightly less and more volume with the shape and atoms relaxed, at 0 K", "program": "dft", "known_error": "In our tests of r²SCAN on nine mostly stiff crystals without moments, the gap's dE/d ln V was on average 1.0 eV from the measured one and its dE/dP 7 meV per GPa, though a soft crystal's error per GPa can be many times that, and those tests say nothing of a magnet's slopes."}, "notes": ["The remaining notes are on the crystal's structure and ground state.", "r²SCAN can choose the wrong magnetic order, or give one to a crystal that really has none."], "caution": "Some of these results are doubtful; see the notes after them.", "values": {"gap_slope_with_pressure_meV_per_GPa": -12.9, "gap_slope_with_log_volume_eV": 1.07, "least_direct_gap_slope_with_log_volume_eV": 0.53, "log_moment_slope_with_log_volume": 0.5, "hydrostatic_bulk_modulus_GPa": 83.5}, "structure": {"cell": {"a": 11.593, "b": 5.265, "c": 10.536, "beta": 116.92}, "sites": [["Cu", "4c", 0.2487, 0, 0.1266], ["Cu", "4c", 0.2489, 0.501, 0.3763], ["Ni", "4c", 0.016, 0.001, 0.7584], ["Ge", "2a", 0, 0.5166, 0], ["Ge", "2b", 0, 0.4857, 0.5], ["S", "4c", 0.1217, 0.2399, 0.432], ["S", "4c", 0.1223, 0.7582, 0.1914], ["S", "4c", 0.125, 0.7411, 0.6817], ["S", "4c", 0.1264, 0.2641, 0.9435]], "relaxed_in": "r²SCAN", "starting_structure": "a calculated one from the Alexandria database"}, "ground_state": {"method": "r²SCAN", "program": "dft", "energy_above_hull_meV_per_atom": 10, "band_gap_eV": 0.21, "magnetic_order": "antiferromagnetic"}, "notes_on_the_results": {"notes": ["With 1% less and more volume (steps of 0.01 in ln V), and the shape and atoms relaxed, in the same magnetic order, the pressure changes by +0.85 and −0.82 GPa, which is a bulk modulus of 83.5 GPa. Each 1% of volume changes a by 0.37%, b by 0.31% and c by 0.30%, and the angles too.", "The r²SCAN gap changes by −11 meV when squeezed and by +11 meV when stretched, so dE/d ln V is 1.07 eV and dE/dP is −12.9 meV per GPa.", "The least direct gap changes by −6 meV when squeezed and by +5 meV when stretched, so its dE/d ln V is 0.53 eV and its dE/dP is −6.3 meV per GPa.", "The integral of the spin density's size, which is 0.23 μB per atom, changes by −0.51% when squeezed and by +0.49% when stretched, so d ln m/d ln V is 0.50.", "A slope of under 1 eV in the volume is within the method's error, so even its sign is unsure.", "The remaining notes are on the crystal's structure and ground state.", "The crystal's relaxation began in space group I-42m with 8 atoms in the primitive cell, and didn't keep that symmetry.", "Calculated moments can open a gap as narrow as this crystal's in one that is really a metal, as r²SCAN's do in TaSe₂, though a real gap may also be wider."]}, "run_times": {"this_property": ["r²SCAN relaxation in a fixed cell, 7 runs (32 atoms, 80 k-points, spin-polarised): from 53 s (1 step) to 5.6 min (4 steps) on 16 vCPUs, summing to 18 min.", "r²SCAN single point with band energies, 3 runs (32 atoms, 80 k-points, bands at 87 k-points, spin-polarised): 78 s to 1.8 min each on 16 vCPUs (AMD EPYC), summing to 4.7 min.", "Together these used 6.1 vCPU-hours."]}}